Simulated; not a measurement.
{"formula": "La2Hf2O5S2", "space_group": "I4/mmm", "property": "large polarons", "method": {"name": "r²SCAN, by Fröhlich's model and Feynman's solution of it, from the band masses, the Born charges and the vibrations at Γ", "program": "dft", "known_error": "In our tests on six simple semiconductors and halides, the electrons' coupling lay within 20% of the value that follows from measurements in five (listed by Devreese, arXiv:cond-mat/0004497) and was half of it in CuCl (whose measured phonon we took from memory), and holes, edges of d or f bands and compounds of Pb, Bi or Po weren't tested."}, "notes": ["Spin–orbit coupling is left out. Where an edge is made of the levels of Hf, other than s levels, it can change that carrier's mass severalfold, and the other values change with the mass.", "Masses are in electron masses, at the polar phonons' energy from each band edge, and α is the Fröhlich coupling. The model leaves out short-range forces, which can trap a carrier whatever its α.", "Here k is in the reciprocal vectors of the cell that is given.", "The remaining notes are on the crystal's structure and ground state.", "The gap in r²SCAN is typically 20 to 30% too narrow, by our tests."], "structure": {"cell": {"a": 4.028, "c": 24.096}, "sites": [["La", "4e", 0, 0, 0.33], ["Hf", "4e", 0, 0, 0.0803], ["O", "2a", 0, 0, 0], ["O", "8g", 0, 0.5, 0.1019], ["S", "4e", 0, 0, 0.204]], "relaxed_in": "r²SCAN", "starting_structure": "a calculated one, made by putting other elements into a structure from the Materials Project or the Crystallography Open Database and relaxing it with the learned potential PET-OMat"}, "values": {"electron_frohlich_coupling": 2.06, "electron_polaron_binding_meV": 131, "electron_polaron_mass_m_e": 1.3, "hole_frohlich_coupling": 2.48, "hole_polaron_binding_meV": 159, "hole_polaron_mass_m_e": null, "mean_longitudinal_polar_phonon_meV": 62}, "ground_state": {"method": "r²SCAN", "program": "dft", "energy_above_hull_meV_per_atom": 0, "magnetic_order": "none"}, "notes_on_the_results": {"notes": ["ε∞ is 4.85 and ε₀ is 15.1, and 1/ε∞ − 1/ε₀, as a mean over directions, is 0.140. The longitudinal polar modes that screen most lie between 41 and 112 meV.", "Electrons, at the zone-boundary point k = (0, 0, 1): the conductivity mass is 0.71, and α uses ⟨√m⟩² = 0.96. Summed over the polar modes, α is 2.06, and with a mean phonon of 62 meV the length √(ħ/2mω) is 8.0 Å. The polaron is bound by 131 meV, and its mass is 1.3. With the band's anisotropy, the coupling adds to the polaron's mass, to first order, as α = 2.84 would in a round band. By direction and band, the masses run from about 0.46 to 26 or more, so one mass stands for them only roughly.", "Holes, at Γ: the conductivity mass is 0.78, and α uses ⟨√m⟩² = 1.4, over 2 bands. Summed over the polar modes, α is 2.48, and with a mean phonon of 62 meV the length √(ħ/2mω) is 6.7 Å. The polaron is bound by 159 meV, and its mass is 1.7. With the band's anisotropy, the coupling adds to the polaron's mass, to first order, as α = 3.57 would in a round band. The bands' mixing, which is left out, would make the polaron heavier. By direction and band, the masses run from about 0.26 to 220 or more, so one mass stands for them only roughly. The band is no ellipsoid, and by a rough estimate its warping could change the polaron's mass by over a fifth. So the polaron's mass counts as no value.", "Each band within 0.12 eV of an edge is calculated out to 0.4 Å⁻¹ from it, and interpolated smoothly between the calculated directions. The conductivity mass is from the carriers' mean squared speed in those bands, by Boltzmann's weights. Their kT is set to two fifths of the phonons' energy, so that a parabolic band's current would be carried at that energy.", "For the coupling and the range of masses, a band is taken as a parabola in each direction, which understates α and the polaron's mass where it flattens further out. Where it doesn't reach the phonons' energy, the parabola is fitted where it comes nearest to that, and is rough. In the coupling, a split-off band counts by its Boltzmann factor at 300 K, or is left out if it's over 0.04 eV away and flat in some direction. A polaron's mass is the conductivity mass times the factor that Feynman's whole solution gives for the ellipsoid that best fits its band."]}, "run_times": {"this_property": ["r²SCAN DFPT Γ-point phonons, permittivity and Born charges with their ground state (11 atoms, 100 k-points, further k-points of its own for the field's response): 35 s on 16 vCPUs (AMD EPYC).", "r²SCAN single point with band energies, 2 runs (11 atoms, 49 k-points, bands at 49 k-points): 13 to 14 s each on 4 vCPUs (AMD EPYC).", "r²SCAN single point with band energies (11 atoms, 49 k-points, bands at 338 k-points): 34 s on 4 vCPUs (Intel Xeon).", "Together these used 13 vCPU-minutes."]}}